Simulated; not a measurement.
{"fragment": "Co(tmeda)", "formula": "CoC6H16N2", "abbreviations": {"tmeda": "tetramethylethylenediamine, C6H16N2"}, "face": "CoSi₂(110)", "about": "Part of a network of reactions for the thermal atomic layer deposition of CoSi2 on itself. The slab was cut from the crystal at rev-vdW-DF2's lattice (a = 5.349 Å), and is 7.6 Å thick, with its lowest 60% of atoms held and Co and Si outermost. In rev-vdW-DF2 its surface energy is 16% above that of the lowest face that was tried, (111), at chemical potentials midway between those of the film's equilibria with its two neighbouring solids. In rev-vdW-DF2's tests of this slab with Cl, CO and an adatom, a finer k-mesh than the energies' moved an energy of adsorption by up to 0.03 eV (1.8%), a wider cell (where the site was the same) by 0.02 eV (1.3%), and more held layers by 0.03 eV (1.8%), where the percentages are of those energies' mean size.", "method": "Plane-wave PAW DFT. rev-vdW-DF2 made the structures and vibrations, from starts that learned potentials proposed, and r²SCAN+rVV10, optB88-vdW and RPBE are single points on those structures. optB88-vdW is close kin to rev-vdW-DF2, so their agreement shows little, and RPBE has no dispersion, so it binds large fragments too weakly. A star marks what is adsorbed. Each fragment is alone in its cell on a clean face, where a film that grows is crowded and rough. Energies are electronic, with no zero-point energy unless they say so. The slab is Co30Si60, with its lowest 54 atoms held, in a cell of 1.21 nm² by 27.5 Å, with a dipole correction. Its k-mesh is 2×2 shifted for structures and 3×3 shifted for energies, which are extrapolated from a Gaussian smearing of 0.2 eV. Each energy had a search for lower electronic states. rev-vdW-DF2's also tested for a magnet, and the other methods have spin only where it found one. Free molecules and solids were relaxed in rev-vdW-DF2 too, in cells and meshes of their own, and each method has one cutoff for them and the slab. Atoms count as bonded within 1.22 times the sum of their covalent radii plus 0.1 Å, and hollows of different stacking aren't told apart. Wavenumbers are with the slab held still, so by the reduced mass the stretch of a bond to one of its atoms is too low, by up to about half where that atom is much the lighter.", "search": "The learned potential PET-MAD relaxed 112 starts, which were made by docking it at random sites. It then tried 96 changes to the lowest. Another learned potential relaxed 144 more starts. DFT relaxed 7 of the proposed structures.", "known_errors": ["Against 9 binding energies of H, O and small molecules on Ru, Rh and Ir, derived from measurements, the mean absolute error was 0.33 eV (29% of the mean size) in rev-vdW-DF2, 0.49 (43%) in r²SCAN+rVV10, 0.33 (29%) in optB88-vdW and 0.29 (25%) in RPBE. In rev-vdW-DF2, all of them were too strong. RPBE's error is mostly that of NH₃ and two alkanes, which it binds too weakly or not at all. In rev-vdW-DF2, 7 differences between them of over 0.2 eV (0.61 on average) were 25% off, and 100% had the right sign. So rev-vdW-DF2 missed our pass mark (0.2 eV and 25%, with differences under 50% off and 85% right in sign). Trends between faces are barely tested. No measured case had a halogen, a precursor or a large ligand, or was on Mo or a compound.", "In all 26 whole reactions that were checked against tabulated enthalpies (of metal halides, carbonyls and RuO₄), all four methods put the way from the gaseous precursor to the film too far uphill, by a mean 1.6 to 1.9 eV a molecule (47% to 57% of the mean size). Their spread doesn't show this error, and how it's shared among the steps is unknown.", "A random 75 early fragments were searched again, about three times as hard and from another seed. In rev-vdW-DF2 that found a state over 0.1 eV lower (3% of a mean formation energy) in 6 of them, by at most 0.8 eV. The larger ones among them had had about 50 to 65 starts on PET-MAD, where later ones have 112."], "first_starts_that_became_something_else_on_PET-MAD": {"CoH(CH3N(CH2)CH2CH2N(CH3)CH3)*": 2}, "formation_energy_eV": {"reaction": "Co(solid) + 6 CH4(g) + 2 NH3(g) → Co(tmeda)* + 7 H2(g)", "rev-vdW-DF2": 3.63, "r²SCAN+rVV10": 4.2, "optB88-vdW": 3.62, "RPBE": 6.71, "range": "3.09 eV, 68% of their mean size (0.58 eV without RPBE)", "signs": "agree"}, "in_rev-vdW-DF2": {"bonded": "Co to 4 Co and 6 Si", "bonds_to_the_slab_Å": {"Co1–Si(s)": [2.39, 2.39, 2.44, 2.45, 2.56, 2.56], "Co1–Co(s)": [2.66, 2.7, 2.77, 2.79]}, "own_bonds_Å": {"C2–N6": 1.48, "N6–C7": 1.48, "N6–C11": 1.48, "C11–C14": 1.53, "Co1–N17": 2.28, "C14–N17": 1.49, "N17–C18": 1.48, "N17–C22": 1.48}, "bader_charge_e": 0.15, "bader_charges_e": {"Co1": 0.04, "C2": 0.28, "N6": -0.92, "C7": 0.29, "C11": 0.31, "C14": 0.3, "N17": -0.91, "C18": 0.28, "C22": 0.28}, "work_function_eV": {"clean": 5.09, "with_it": 3.53}, "d_band_centre_of_the_bonded_atoms_when_clean_eV": -1.32, "largest_move_of_a_slab_atom_Å": 0.24, "wavenumbers_cm-1": "63 73 82 118 129 135 154 160 178 209 228 241 277 300 327 334 351 365 383 445 460 466 481 545 788 804 878 964 979 988 1005 1011 1067 1078 1088 1113 1145 1157 1162 1206 1215 1286 1305 1350 1376 1384 1393 1409 1412 1415 1418 1424 1427 1433 1435 1442 1446 1454 1456 2852 2870 2873 2879 2885 2890 2943 2986 2991 2993 3002 3007 3012 3027 3032 3033", "poses_and_their_eV_above_it_on_the_structures_mesh": [["Co to 4 Co and 6 Si", 0.0], ["Co to 4 Co and 6 Si", 0.12], ["Co to 2 Co and 2 Si", 0.58]], "structure_Å": "Co1 0.00 0.00 0.23; C2 -3.81 0.40 3.05; H3 -4.85 0.43 2.68; H4 -3.83 0.37 4.16; H5 -3.32 1.32 2.71; N6 -3.15 -0.81 2.53; C7 -4.03 -1.95 2.87; H8 -4.25 -1.94 3.96; H9 -3.54 -2.90 2.62; H10 -4.97 -1.88 2.30; C11 -1.87 -1.04 3.25; H12 -1.42 -1.94 2.82; H13 -2.12 -1.27 4.30; C14 -0.90 0.14 3.24; H15 -1.36 1.04 2.83; H16 -0.61 0.36 4.28; N17 0.37 -0.06 2.48; C18 1.04 -1.30 2.95; H19 0.53 -2.20 2.58; H20 2.07 -1.32 2.58; H21 1.06 -1.31 4.06; C22 1.25 1.06 2.88; H23 1.46 1.00 3.97; H24 2.21 1.00 2.33; H25 0.78 2.02 2.66; Co(s) -0.70 1.72 -1.83; Co(s) 0.49 -1.69 -1.82; Si(s) 1.24 0.49 -1.95; Si(s) -1.45 -0.45 -1.82; Co(s) -2.66 -0.83 0.22; Co(s) 2.46 0.94 -0.08; Si(s) -2.01 1.40 0.03; Si(s) -0.80 -2.24 0.00; Si(s) 0.63 2.33 -0.05; Si(s) 1.98 -1.29 -0.11"}, "doubts": ["Some of these results are doubtful; see the notes after them."], "notes_on_the_results": {"doubts": ["In DFT 1 of its 7 starts didn't stay whole, and the lowest of those became Co* + tmeda*, so this minimum may be a high and short-lived one, whose energy is no guide to how strongly the face binds it."]}, "run_times": ["a search for a fragment's poses with the learned potential PET-MAD (115 atoms): 1,523 s on 16 vCPUs (AMD EPYC).", "relaxations with a learned potential, and not DFT (115 atoms): 30 s on one shared H100.", "rev-vdW-DF2 relaxation of a slab, 8 runs (90 to 115 atoms): 25 to 1,049 s each on 16 vCPUs (AMD EPYC, Intel Xeon).", "rev-vdW-DF2 single point on a slab, with a search for lower electronic states, 3 runs (90 to 115 atoms): 54 to 509 s each on 16 vCPUs (AMD EPYC, Intel Xeon).", "r²SCAN+rVV10 single point on a slab, with a search for lower electronic states, 2 runs (90 to 115 atoms): 190 to 262 s each on 16 vCPUs (AMD EPYC, Intel Xeon).", "optB88-vdW single point on a slab, with a search for lower electronic states, 2 runs (90 to 115 atoms): 78 to 86 s each on 16 vCPUs (AMD EPYC).", "RPBE single point on a slab, with a search for lower electronic states, 2 runs (90 to 115 atoms): 65 to 94 s each on 16 vCPUs (AMD EPYC).", "rev-vdW-DF2 force constants of an adsorbate by finite differences in the DFT code, 5 runs (115 atoms): 493 to 1,616 s each on 16 vCPUs (AMD EPYC, Intel Xeon)."]}